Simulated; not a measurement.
{"series": "A molecule breaks one of a surface atom's bonds (the proton's relay: none; the surface: α-cristobalite SiO₂(101) with 4.9 single silanols per nm²; the site: 1; the bond: to *NH (a back bond); the atom's end groups: F₃; the atom's bonds to the solid: 1; the added atom: Si through NH)", "what_changes": "the etchant", "about": "These values are gathered from the members' own records, and the series may have further members that aren't given here. A pair of members is compared in the methods that have both. The methods disagree on it if two put it in opposite orders, each by more than any stated margin, and it's otherwise too close to tell if one is within that margin. Signs are counted likewise. A percentage is null where the mean size is within the margin. Agreement between methods doesn't show that they're right.", "quantities": [{"quantity": "the adsorption energy, in eV", "methods_and_checks": ["Plane-wave PAW DFT on slabs in VASP 6.6.1, with no zero-point terms. A learned potential proposed the structures, r²SCAN+rVV10 converged them, and any other method is a single point on those. Where 17 saddles from the same search were set against experiments, mostly for small molecules on silicon and metals, r²SCAN+rVV10's energy from the gas was off by 0.38 eV on average (70% of their mean size), and too low in 16. Against seven measured activation energies of eliminations from silanes, halodisilanes and germanes in the gas, r²SCAN+rVV10 with zero-point terms was off by 0.18 eV on average (8%), and missed our mark on the changes between like reactions (0.28 eV off, or about 100% of their mean size). On those molecules ωB97M-V (7%) and CCSD(T) (5%) met our marks. The highest step of one atom's removal didn't predict the measured activation energies of eight whole etches of Si and SiO₂, and missed our mark. Three of those, all by halogens or their atoms, had a stage for which no path to a stable product was found, and the other five were off by 0.8 eV on average (about 80%). These checks, and any counts of repeated searches, are from calculations in our DFT code, another code. The quickest 26 of 28 steps that were searched afresh in both codes had the same sort of outcome, though in one a search found only a part of the path. Their r²SCAN+rVV10 barriers and other energies differed by a mean 0.018 eV (under 2%), and by at most 0.05 eV but for two reaction energies (0.13 and 0.28 eV), whose searches probably found different products. The other 2 weren't compared. RPBE has no dispersion term, so can put a state that dispersion binds, as it does a large adsorbed molecule, far too high. The methods' agreement is therefore also counted without it. A value “on a cluster” is a hybrid's on the slab, corrected to the named method on a cluster that is cut from it, and so isn't independent of that hybrid's."], "members": [{"member": "HCl", "note": "Its own record lists a doubt. Its path starts with one bond already parted, for which no saddle was located. It counts from a form of the surface 0.12 eV below the prepared one.", "r²SCAN+rVV10": -0.44, "CCSD(T) on a cluster": -0.39, "HSE06-D3(BJ)": -0.41, "rev-vdW-DF2": -0.39, "RPBE": 0.0, "ωB97M-V on a cluster": -0.4}, {"member": "HF", "note": "Its own record lists a doubt. It counts from a form of the surface 0.12 eV below the prepared one.", "r²SCAN+rVV10": -0.65, "CCSD(T) on a cluster": -0.55, "HSE06-D3(BJ)": -0.56, "rev-vdW-DF2": -0.57, "RPBE": -0.23, "ωB97M-V on a cluster": -0.57}, {"member": "H₂O", "note": "It counts from a form of the surface 0.12 eV below the prepared one.", "r²SCAN+rVV10": -0.68, "CCSD(T) on a cluster": -0.63, "HSE06-D3(BJ)": -0.66, "rev-vdW-DF2": -0.62, "RPBE": -0.3, "ωB97M-V on a cluster": -0.65}], "agreement": {"margin": 0.03, "all methods but CCSD(T) on a cluster and RPBE and ωB97M-V on a cluster": {"on_each_member's_sign": {"agree": 3, "disagree": 0}, "on_each_pair's_order": {"agree": 2, "disagree": 0, "too_close_to_tell": 1}}, "all methods": {"on_each_member's_sign": {"agree": 2, "disagree": 0, "too_close_to_tell": 1}, "on_each_pair's_order": {"agree": 2, "disagree": 0, "too_close_to_tell": 1}}, "HSE06-D3(BJ) against r²SCAN+rVV10": {"on_each_member's_sign": {"agree": 3, "disagree": 0}, "on_each_pair's_order": {"agree": 2, "disagree": 0, "too_close_to_tell": 1}, "mean_difference": 0.0467, "mean_absolute_difference_as_percent_of_the_mean_size": 7.9, "mean_absolute_difference_in_changes_between_members_as_percent_of_their_mean_size": 29.2}, "rev-vdW-DF2 against r²SCAN+rVV10": {"on_each_member's_sign": {"agree": 3, "disagree": 0}, "on_each_pair's_order": {"agree": 2, "disagree": 0, "too_close_to_tell": 1}, "mean_difference": 0.0633, "mean_absolute_difference_as_percent_of_the_mean_size": 10.7, "mean_absolute_difference_in_changes_between_members_as_percent_of_their_mean_size": 12.5}, "CCSD(T) on a cluster against r²SCAN+rVV10": {"on_each_member's_sign": {"agree": 3, "disagree": 0}, "on_each_pair's_order": {"agree": 2, "disagree": 0, "too_close_to_tell": 1}, "mean_difference": 0.0667, "mean_absolute_difference_as_percent_of_the_mean_size": 11.3, "mean_absolute_difference_in_changes_between_members_as_percent_of_their_mean_size": 20.8}, "RPBE against r²SCAN+rVV10": {"on_each_member's_sign": {"agree": 2, "disagree": 0, "too_close_to_tell": 1}, "on_each_pair's_order": {"agree": 2, "disagree": 0, "too_close_to_tell": 1}, "mean_difference": 0.413, "mean_absolute_difference_as_percent_of_the_mean_size": 70.1, "mean_absolute_difference_in_changes_between_members_as_percent_of_their_mean_size": 25.0}, "ωB97M-V on a cluster against r²SCAN+rVV10": {"on_each_member's_sign": {"agree": 3, "disagree": 0}, "on_each_pair's_order": {"agree": 2, "disagree": 0, "too_close_to_tell": 1}, "mean_difference": 0.05, "mean_absolute_difference_as_percent_of_the_mean_size": 8.5, "mean_absolute_difference_in_changes_between_members_as_percent_of_their_mean_size": 20.8}}}, {"quantity": "the reaction energy, in eV", "methods_and_checks": ["Plane-wave PAW DFT on slabs in VASP 6.6.1, with no zero-point terms. A learned potential proposed the structures, r²SCAN+rVV10 converged them, and any other method is a single point on those. Where 17 saddles from the same search were set against experiments, mostly for small molecules on silicon and metals, r²SCAN+rVV10's energy from the gas was off by 0.38 eV on average (70% of their mean size), and too low in 16. Against seven measured activation energies of eliminations from silanes, halodisilanes and germanes in the gas, r²SCAN+rVV10 with zero-point terms was off by 0.18 eV on average (8%), and missed our mark on the changes between like reactions (0.28 eV off, or about 100% of their mean size). On those molecules ωB97M-V (7%) and CCSD(T) (5%) met our marks. The highest step of one atom's removal didn't predict the measured activation energies of eight whole etches of Si and SiO₂, and missed our mark. Three of those, all by halogens or their atoms, had a stage for which no path to a stable product was found, and the other five were off by 0.8 eV on average (about 80%). These checks, and any counts of repeated searches, are from calculations in our DFT code, another code. The quickest 26 of 28 steps that were searched afresh in both codes had the same sort of outcome, though in one a search found only a part of the path. Their r²SCAN+rVV10 barriers and other energies differed by a mean 0.018 eV (under 2%), and by at most 0.05 eV but for two reaction energies (0.13 and 0.28 eV), whose searches probably found different products. The other 2 weren't compared. RPBE has no dispersion term, so can put a state that dispersion binds, as it does a large adsorbed molecule, far too high. The methods' agreement is therefore also counted without it. A value “on a cluster” is a hybrid's on the slab, corrected to the named method on a cluster that is cut from it, and so isn't independent of that hybrid's."], "members": [{"member": "HCl", "note": "Its own record lists a doubt. It counts from a form of the surface 0.12 eV below the prepared one.", "r²SCAN+rVV10": 0.01, "CCSD(T) on a cluster": 0.08, "HSE06-D3(BJ)": 0.04, "rev-vdW-DF2": -0.05, "RPBE": -0.3, "ωB97M-V on a cluster": 0.06}, {"member": "HF", "note": "Its own record lists a doubt. It counts from a form of the surface 0.12 eV below the prepared one. It's to the lowest product found. The path's own is -0.40 eV in r²SCAN+rVV10.", "r²SCAN+rVV10": -0.55, "HSE06-D3(BJ)": -0.44, "rev-vdW-DF2": -0.54, "RPBE": -0.76}, {"member": "H₂O", "note": "It counts from a form of the surface 0.12 eV below the prepared one. It's to the lowest product found. The path's own is +0.01 eV in r²SCAN+rVV10.", "r²SCAN+rVV10": -0.2, "HSE06-D3(BJ)": -0.12, "rev-vdW-DF2": -0.22, "RPBE": -0.41}], "agreement": {"margin": 0.03, "all methods but CCSD(T) on a cluster and RPBE and ωB97M-V on a cluster": {"on_each_member's_sign": {"agree": 2, "disagree": 1}, "on_each_pair's_order": {"agree": 3, "disagree": 0}}, "all methods": {"on_each_member's_sign": {"agree": 2, "disagree": 1}, "on_each_pair's_order": {"agree": 3, "disagree": 0}}, "HSE06-D3(BJ) against r²SCAN+rVV10": {"on_each_member's_sign": {"agree": 2, "disagree": 0, "too_close_to_tell": 1}, "on_each_pair's_order": {"agree": 3, "disagree": 0}, "mean_difference": 0.0733, "mean_absolute_difference_as_percent_of_the_mean_size": 28.9, "mean_absolute_difference_in_changes_between_members_as_percent_of_their_mean_size": 14.3}, "rev-vdW-DF2 against r²SCAN+rVV10": {"on_each_member's_sign": {"agree": 2, "disagree": 0, "too_close_to_tell": 1}, "on_each_pair's_order": {"agree": 3, "disagree": 0}, "mean_difference": -0.0233, "mean_absolute_difference_as_percent_of_the_mean_size": 11.8, "mean_absolute_difference_in_changes_between_members_as_percent_of_their_mean_size": 12.5}, "RPBE against r²SCAN+rVV10": {"on_each_member's_sign": {"agree": 2, "disagree": 0, "too_close_to_tell": 1}, "on_each_pair's_order": {"agree": 3, "disagree": 0}, "mean_difference": -0.243, "mean_absolute_difference_as_percent_of_the_mean_size": 96.1, "mean_absolute_difference_in_changes_between_members_as_percent_of_their_mean_size": 17.9}}}]}